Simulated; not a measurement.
{"formula": "Ta3C2", "space_group": "P-3m1", "property": "Bader charges", "method": {"name": "r²SCAN, with Bader's analysis of the density", "program": "our DFT code", "known_error": "In our tests on over 100 crystals, our DFT code's and VASP's mean charges of an element differed by 0.01 e in the median, and by about 0.3 e at most, in perchlorates, where our DFT code's match a calculation with all the electrons."}, "notes": ["Sites are numbered by element in the order of the structure's list, and are given only where an element's atoms differ by 0.05 e or more.", "A Bader charge is not an oxidation state: in a salt it's usually smaller, and in an alloy it also counts how the atoms share the space.", "Our own script averages the atoms' charges, and gives any maximum of the density on a bond between two like atoms of a non-metal or metalloid to those atoms.", "Electrons between the atoms, as in an electride, count as an atom's unless the density has a maximum there.", "The values leave out spin–orbit coupling."], "caution": "The crystal's structure or ground state is in some doubt; see the notes after the results.", "values": {"mean_charges_e": {"Ta": 1.34, "C": -2.0}, "charges_of_unlike_sites_e": {"Ta1": 1.92, "Ta2": 1.04}, "mean_basin_volumes_Å3": {"Ta": 13.9, "C": 11.1}}, "structure": {"cell": {"a": 3.131, "c": 7.544}, "sites": [["Ta", "1a", 0, 0, 0], ["Ta", "2d", "1/3", "2/3", 0.3315], ["C", "2d", "1/3", "2/3", 0.8256]], "relaxed_in": "r²SCAN", "starting_structure": "a calculated one from the Alexandria database"}, "ground_state": {"method": "r²SCAN", "program": "our DFT code", "energy_above_hull_meV_per_atom": 99, "magnetic_order": "none"}, "notes_on_the_results": {"notes": ["The remaining notes are on the crystal's structure and ground state.", "Another structure of this formula, one from Alexandria in space group R-3m, lies 96 meV per atom below the crystal."]}, "run_times": {"this_property": ["Our DFT code, r²SCAN single point with Bader charges (5 atoms, 1,701 k-points): 20 s on 4 vCPUs (Intel Xeon)."]}}